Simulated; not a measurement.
{"formula": "AgTaO3", "space_group": "R-3c", "property": "large polarons", "method": {"name": "r²SCAN, by Fröhlich's model and Feynman's solution of it, from the band masses, the Born charges and the vibrations at Γ", "program": "dft", "known_error": "In our tests on six simple semiconductors and halides, the electrons' coupling lay within 20% of the value that follows from measurements in five (listed by Devreese, arXiv:cond-mat/0004497) and was half of it in CuCl (whose measured phonon we took from memory), and holes, edges of d or f bands and compounds of Pb, Bi or Po weren't tested."}, "notes": ["Spin–orbit coupling is left out. Where an edge is made of the levels of Ta, other than s levels, it can change that carrier's mass severalfold, and the other values change with the mass.", "Masses are in electron masses, at the polar phonons' energy from each band edge, and α is the Fröhlich coupling. The model leaves out short-range forces, which can trap a carrier whatever its α.", "Here k is in the reciprocal vectors of the cell that is given.", "The remaining notes are on the crystal's structure and ground state.", "r²SCAN puts Cu's and Ag's filled d levels too high, so such a compound's gap is typically 0.8 to 1.5 eV too narrow, and can close."], "caution": "Some of these results are doubtful; see the notes after them.", "structure": {"cell": {"a": 5.522, "c": 13.763}, "sites": [["Ag", "6a", 0, 0, 0.25], ["Ta", "6b", 0, 0, 0], ["O", "18e", 0.442, 0, 0.25]], "relaxed_in": "r²SCAN", "starting_structure": "a calculated one from the Materials Project"}, "values": {"electron_frohlich_coupling": null, "electron_polaron_binding_meV": null, "electron_polaron_mass_m_e": null, "hole_frohlich_coupling": null, "hole_polaron_binding_meV": null, "hole_polaron_mass_m_e": null, "mean_longitudinal_polar_phonon_meV": null}, "ground_state": {"method": "r²SCAN", "program": "dft", "energy_above_hull_meV_per_atom": 0, "magnetic_order": "none"}, "notes_on_the_results": {"notes": ["A vibration at Γ is too near zero to tell whether the crystal would distort. It lies at 14i cm⁻¹, and its kinetic energy is 64% O and 32% Ta.", "ε∞ is 5.94. What follows is for the undistorted crystal, and leaves out any vibration that stays imaginary with the long wave's own field. By the others, 1/ε∞ − 1/ε₀, as a mean over directions, is 0.169. The longitudinal polar modes that screen most lie between 48 and 95 meV. Of all this, only ε∞ counts as a value.", "Electrons, at the zone-boundary point k = (0, 0.5, 1): the conductivity mass is 0.49, and α uses ⟨√m⟩² = 0.61. Summed over the polar modes, α is 1.87, and with a mean phonon of 73 meV the length √(ħ/2mω) is 9.3 Å. The polaron is bound by 139 meV, and its mass is 0.79. With the band's anisotropy, the coupling is taken to add to the polaron's mass as α = 2.41 would in a round band. By direction and band, the masses run from about 0.31 to 4.4 or more, so one mass stands for them only roughly. None of these numbers for the electrons counts as a value, since the crystal may distort.", "Holes, at a point near k = (0.53, 0, 0.11): the conductivity mass is 1.9, and α uses ⟨√m⟩² = 2.6. Summed over the polar modes, α is 3.83, and with a mean phonon of 73 meV the length √(ħ/2mω) is 4.5 Å. The polaron is bound by 295 meV, and its mass is 4.7. By direction and band, the masses run from about 1.9 to 8.0 or more, so one mass stands for them only roughly. So heavy a carrier, with so short a length, may really be a small polaron, which this model doesn't describe. None of these numbers for the holes counts as a value, since the crystal may distort, and since their band is so far from a parabola that the fitted conductivity mass may be far too light."]}, "run_times": {"this_property": ["r²SCAN DFPT Γ-point phonons, permittivity and Born charges with their ground state (10 atoms, 5×5×5 k-mesh, further k-points of its own for the field's response): 20 s on 16 vCPUs (AMD EPYC).", "r²SCAN DFPT Γ-point phonons with their ground state (10 atoms, 8×8×8 k-mesh): 35 s on 16 vCPUs (AMD EPYC).", "r²SCAN single point with band energies, 5 runs (10 atoms, 4×4×4 k-mesh): from 6 s (bands at 1 k-point) to 10 s (bands at 98 k-points) on 4 vCPUs (AMD EPYC), summing to 34 s.", "r²SCAN single point with band energies (10 atoms, 4×4×4 k-mesh, bands at 197 k-points): 9 s on 16 vCPUs (AMD EPYC).", "Together these used 19 vCPU-minutes."]}}